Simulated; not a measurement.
{"formula": "K2NaInCl6", "space_group": "P2_1/c", "property": "refractive index and optical absorption", "method": {"name": "r²SCAN+rVV10 by independent particles, moved to HSE06's gap, without excitons, local fields, phonons or spin–orbit coupling", "program": "dft", "known_error": "In our tests on 54 crystals with direct gaps over 1.2 eV, it missed the refractive index measured below the gap by 3% on average, while Abbe numbers were about a quarter too high, and absorption near the edge was often only half the measured."}, "notes": ["The onsets rest on HSE06's gap, which is too narrow in such halides, and leave out excitons, which lower a real edge and so take back part of that error. In our tests on five, that gap lay from 1.5 eV under the measured edge of absorption to 0.3 above it.", "The remaining notes are on the crystal's structure and ground state.", "The gap of a halide in r²SCAN+rVV10 is typically 25 to 35% too narrow, by our tests."], "caution": "The crystal's structure or ground state is in some doubt; see the notes after the results.", "structure": {"cell": {"a": 7.017, "b": 7.377, "c": 12.298, "beta": 124.53}, "sites": [["K", "4e", 0.2266, 0.0739, 0.7508], ["Na", "2a", 0, 0, 0], ["In", "2d", 0.5, 0, 0.5], ["Cl", "4e", 0.1596, 0.1864, 0.4545], ["Cl", "4e", 0.2725, 0.7104, 0.4551], ["Cl", "4e", 0.3512, 0.0173, 0.26]], "relaxed_in": "r²SCAN+rVV10", "starting_structure": "a calculated one from the Alexandria database"}, "values": {"refractive_index_at_long_wavelengths": 1.68, "electronic_permittivity": 2.81, "refractive_index_at_589_nm": 1.7, "birefringence_at_long_wavelengths": 0.002, "birefringence_at_589_nm": 0.002, "abbe_number": 41, "onset_of_direct_absorption_at_1_per_μm_eV": 5.25, "onset_above_band_gap_eV": 0.15, "onset_of_direct_absorption_at_10_per_μm_eV": 5.54, "direct_absorption_at_589_nm_per_μm": 0, "efficiency_of_an_ideal_solar_cell_0.5_μm_thick_by_direct_absorption_percent": 0.0}, "ground_state": {"method": "r²SCAN+rVV10", "program": "dft", "energy_above_hull_meV_per_atom": 0, "magnetic_order": "none"}, "notes_on_the_results": {"notes": ["Every transition is moved up by 0.82 eV, which makes the least direct gap 5.15 eV, as in HSE06. The band gap in HSE06 is 5.10 eV, and without phonons nothing is absorbed between the two.", "The transition across r²SCAN+rVV10's least direct gap, at Γ, is forbidden or nearly so: its Kane energy 2|p|²/m is under 0.01 eV. The first transition at that point whose mean Kane energy is 1 eV or more lies 0.11 eV higher.", "The polarisations' onsets lie close together: their spread, from where one reaches 1 per μm to where all do, is 0.03 eV.", "Up to 12 eV, the mean ε₂, smoothed by 0.1 eV, has peaks of 1.5 at 6.0 eV, 3.9 at 7.9 eV, 4.3 at 9.2 eV and 4.1 at 10.7 eV.", "The remaining notes are on the crystal's structure and ground state.", "Learned potentials relaxed some other structures of this formula and put them higher, and DFT didn't calculate them, so one may still be lower."]}, "run_times": {"this_property": ["HSE06 single point with band energies (20 atoms, 12 k-points, bands at 7 k-points): 28 s on 16 vCPUs (Intel Xeon).", "r²SCAN+rVV10 single point with independent-particle optics (20 atoms, 36 k-points, 18-point k-mesh for the optics, 177 bands, k·p interpolation between the k-points): 48 s on 16 vCPUs (Intel Xeon).", "r²SCAN+rVV10 single point with independent-particle optics (20 atoms, 36 k-points, 1 k-point for the optics, 47 empty bands): 28 s on 16 vCPUs (Intel Xeon).", "Together these used 28 vCPU-minutes."]}}